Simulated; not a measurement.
{"formula": "LiSiON", "space_group": "Pca2_1", "property": "dielectric response", "method": {"name": "r²SCAN perturbation theory, at 0 K", "program": "dft", "known_error": "In our tests against measurements, in r²SCAN, electronic permittivities of main-group and closed-shell compounds were typically 4% too high (65 crystals), and static ones under 20 were 4% off (85, mostly measured at room temperature)."}, "notes": ["The indices and the reflectance, at normal incidence, hold well below the gap and above the vibrations, and the polarisability is by Clausius and Mossotti's relation. A single permittivity is a mean over directions, and the single index and the reflectance follow from the mean electronic permittivity. The principal indices are listed lowest first, and the birefringence is their spread.", "Tensors have x along a and y in the plane of a and b, and a Born tensor is that of the atom at its site's listed position, with a row for each direction of the field.", "The listed frequencies are harmonic, at Γ and transverse, with each degenerate set given once. Stability away from Γ wasn't calculated.", "The static permittivity is for a cell that keeps its shape, so it leaves out any part from a piezoelectric strain.", "The remaining notes are on the crystal's structure and ground state.", "The gap in r²SCAN is typically 20 to 30% too narrow, by our tests."], "values": {"static_permittivity": 7.13, "electronic_permittivity": 3.18, "ionic_permittivity": 3.94, "refractive_index": 1.78, "principal_refractive_indices": [1.716, 1.803, 1.833], "birefringence": 0.117, "reflectance_below_the_gap": 0.079, "electronic_polarisability_Å3_per_formula_unit": 3.93, "static_permittivity_tensor": [[7.07, 0, 0], [0, 5.9, 0], [0, 0, 8.42]], "electronic_permittivity_tensor": [[3.25, 0, 0], [0, 2.94, 0], [0, 0, 3.36]], "born_charges_e": [{"site": "Li", "mean": 1.07, "tensor": [[0.99, -0.04, 0.03], [0.06, 1.21, -0.04], [0, 0.03, 1.01]]}, {"site": "Si", "mean": 3.03, "tensor": [[3.21, 0.19, -0.1], [-0.14, 2.5, 0.05], [0.01, -0.13, 3.36]]}, {"site": "O", "mean": -1.79, "tensor": [[-1.62, 0.22, -0.09], [0.25, -2.15, 0.14], [-0.04, 0.06, -1.59]]}, {"site": "N", "mean": -2.31, "tensor": [[-2.58, -0.48, 0.13], [-0.28, -1.57, -0.22], [0.18, -0.21, -2.79]]}], "infrared_active_frequencies_cm-1": [206, 230, 250, 279, 298, 324, 337, 360, 365, 384, 398, 404, 426, 429, 457, 461, 478, 481, 513, 518, 563, 624, 632, 688, 834, 849, 861, 875, 907, 947, 974, 978, 1051], "permittivity_that_each_adds": [0.01, 0.18, 0.05, 0.03, 0.09, 0.3, 0.14, 0.07, 0.02, 0.01, 0.19, 0.23, 0.25, 0.22, 0.03, 0.12, 0.26, 0.17, 0.03, 0.14, 0.08, 0.05, 0.05, 0.0, 0.5, 0.39, 0.0, 0.01, 0.0, 0.0, 0.06, 0.23, 0.01], "other_optical_frequencies_cm-1": [242, 276, 317, 354, 423, 462, 471, 537, 631, 874, 920, 979], "highest_polar_longitudinal_frequency_cm-1": 1110}, "structure": {"cell": {"a": 5.186, "b": 6.348, "c": 4.747}, "sites": [["Li", "4a", 0.0979, 0.1132, 0], ["Si", "4a", 0.0809, 0.6207, 0.0132], ["O", "4a", 0.0397, 0.1555, 0.5942], ["N", "4a", 0.1088, 0.5855, 0.6493]], "relaxed_in": "r²SCAN", "starting_structure": "a calculated one from the Materials Project"}, "ground_state": {"method": "r²SCAN", "program": "dft", "energy_above_hull_meV_per_atom": 0, "magnetic_order": "none"}, "notes_on_the_results": {"notes": ["Of the 3.94 that the ions add to the mean permittivity, 0.50 comes from the vibration at 834 cm⁻¹ (kinetic energy 71% N and 28% Si) and 0.39 from that at 849 cm⁻¹ (74% N and 26% Si). The lowest vibration that adds 0.1 or more is at 230 cm⁻¹ (44% O, 32% Li and 18% Si), and adds 0.18. The polar vibrations' mean frequency, weighted by what each adds and taken over inverse squares, is 432 cm⁻¹.", "The lowest optical vibration's kinetic energy is 44% O, 24% N, 21% Si and 10% Li, and the highest one's 59% O and 39% Si."]}, "run_times": {"this_property": ["r²SCAN DFPT Γ-point phonons, permittivity and Born charges with their ground state (16 atoms, 72 k-points, further k-points of its own for the field's response): 22 s on 16 vCPUs (AMD EPYC)."]}}